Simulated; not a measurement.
{"formula": "NaCd2InO4", "space_group": "I-42m", "property": "effective masses", "method": {"name": "r²SCAN without spin–orbit coupling or phonons, as the bare bands' conductivity masses, averaged over each edge's carriers at 300 K", "program": "The DFT code and BoltzTraP2 26.3.1"}, "notes": ["A carrier's mass is the harmonic mean over directions.", "The distance to the next band is the least at one k-point, among the states within 0.1 eV of the edge.", "The remaining notes are on the crystal's structure and ground state.", "The gap of an oxide of Zn, Cd, In or tetravalent Sn in r²SCAN is often half the real one."], "caution": "Some of these results are doubtful; see the notes after them.", "structure": {"cell": {"a": 5.146, "c": 9.674}, "sites": [["Na", "2a", 0, 0, 0], ["Cd", "4d", 0, 0.5, 0.25], ["In", "2b", 0, 0, 0.5], ["O", "8i", 0.2313, 0.2313, 0.3765]], "relaxed_in": "r²SCAN", "starting_structure": "a calculated one from the Alexandria database"}, "values": {"electron_mass_mₑ": 0.22, "electron_masses_by_direction_mₑ": {"in the ab plane": 0.23, "along c": 0.21}, "electron_density_of_states_mass_mₑ": 0.21, "effective_density_of_conduction_states_at_300_K_per_cm3": 2.4e+18, "conduction_bottom_at": "Γ", "distance_to_the_next_conduction_band_eV": 4.73, "hole_mass_mₑ": 2.1, "hole_masses_by_direction_mₑ": {"in the ab plane": 2.0, "along c": 2.3}, "hole_density_of_states_mass_mₑ": 3.6, "effective_density_of_valence_states_at_300_K_per_cm3": 1.7e+20, "valence_top_at": "Γ", "distance_to_the_next_valence_band_eV": 0.0}, "ground_state": {"method": "r²SCAN", "program": "dft", "energy_above_hull_meV_per_atom": 135, "magnetic_order": "none"}, "notes_on_the_results": {"notes": ["The gap of these bands, 1.02 eV, is well under HSE06's with spin–orbit coupling, 1.97, so a light band's mass is probably too light."], "on_the_method": {"known_error": "These bands' gap is far from HSE06's, which our tests don't cover, and a light band's mass can then be off by a factor of two or more."}}, "run_times": {"this_property": ["r²SCAN single point with band energies, 4 runs (8 atoms, 75 k-points): from 8 s (bands at 50 k-points) to 24 s (bands at 199 k-points) on 4 vCPUs (Intel Xeon), summing to 64 s.", "r²SCAN single point with band energies, 2 runs (8 atoms, 75 k-points, bands at 320 k-points): 11 to 12 s each on 16 vCPUs (Intel Xeon).", "BoltzTraP2, band interpolation and Boltzmann transport (8 atoms, 4 bands, 486 irreducible k-points): 25 s on 4 vCPUs (AMD EPYC).", "Together these used 12 vCPU-minutes."]}}